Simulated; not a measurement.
{"formula": "TlMnNpSe3", "space_group": "P2_1/m", "property": "magnetic ground state among collinear orders", "method": {"name": "r²SCAN+rVV10", "program": "dft", "known_error": "On compounds of Ce, Yb and the actinides in our tests, it told rightly whether a magnet has a net moment or is an antiferromagnet in 29 of 41, and gave moments to 30 of 43 that have no magnetic order."}, "notes": ["The moments are spins alone, and a site's is that within a sphere whose radius is about 0.4 of its atom's shortest bond.", "A label such as Se1 counts that element's sites, in the structure's order.", "The values with spin–orbit coupling rest on a further run, with no atom moved and the spins started along c. All the others leave it out. A small change in an actinide's spin doesn't show that the coupling matters little.", "A partly filled 5f shell has several states in r²SCAN, and a calculation can end in one that is up to 0.1 eV per atom above the lowest, with another gap and another ranking of the magnetic orders.", "The moments on neptunium are the spins alone, without the orbital moment, which opposes the spin and is usually as large or larger. The real moments on neptunium, and their order, may be quite different, or they may vanish.", "The fillings of the 5f orbitals in these states weren't compared, so some of the difference between them may not be a coupling of the spins.", "r²SCAN puts the filled 5f levels of neptunium too high and the empty ones too low, so the real gap may be much wider than r²SCAN's.", "With spin–orbit coupling a gap in r²SCAN+rVV10 is usually too narrow, so it needn't be nearer the real one than the gap without."], "caution": "Some of these results are doubtful; see the notes after them.", "structure": {"cell": {"a": 9.022, "b": 4.22, "c": 9.531, "beta": 104.17}, "sites": [["Tl", "2e", 0.1948, 0.25, 0.2197], ["Mn", "2e", 0.0778, 0.25, 0.6008], ["Np", "2e", 0.6689, 0.25, 0.1477], ["Se", "2e", 0.1101, 0.25, 0.868], ["Se", "2e", 0.5502, 0.25, 0.8358], ["Se", "2e", 0.7998, 0.25, 0.4715]], "relaxed_in": "r²SCAN+rVV10", "starting_structure": "a calculated one from the Alexandria database"}, "values": {"magnetic_order": "antiferromagnetic", "kind_of_order_is_decided_in_this_method": true, "net_moment_μB_per_formula_unit": 0.0, "site_moments_μB": {"Mn": [4.08, -4.08], "Np": [3.67, -3.67], "Se1": [0.05, -0.05], "Se2": [0.06, -0.06]}, "with_spin_orbit": {"sizes_of_spin_moments_μB": {"Mn": 4.08, "Np": 3.52}}, "without_it_on_the_same_k_points": {"sizes_of_spin_moments_μB": {"Mn": 4.08, "Np": 3.67}}, "list_of_orders": [{"order": "the ground state's order (spins opposed in all of the Mn–Mn pairs at 3.13 Å, none of the Np–Np pairs at 4.18 Å, none of the Mn–Np pairs at 5.13 Å and none at 6.94 Å)", "energy_meV_per_magnetic_atom": -130}, {"order": "spins opposed in all of the Mn–Mn pairs at 3.13 Å, none of the Np–Np pairs at 4.18 Å, none of the Mn–Np pairs at 5.13 Å and all at 6.94 Å", "energy_meV_per_magnetic_atom": -129}, {"order": "spins opposed in all of the Mn–Mn pairs at 3.13 Å, all of the Np–Np pairs at 4.18 Å, none of the Mn–Np pairs at 5.13 Å and none at 6.94 Å", "energy_meV_per_magnetic_atom": -124}, {"order": "Mn opposed to Np (spins opposed in none of the Mn–Mn pairs at 3.13 Å, none of the Np–Np pairs at 4.18 Å, all of the Mn–Np pairs at 5.13 Å and all at 6.94 Å)", "energy_meV_per_magnetic_atom": -50}, {"order": "parallel spins", "energy_meV_per_magnetic_atom": 0}]}, "ground_state": {"method": "r²SCAN+rVV10", "program": "dft", "energy_above_hull_meV_per_atom": 33}, "notes_on_the_results": {"notes": ["By their coarse meshes of k-points, the list's energies can be several meV off.", "Spins are opposed in all of the Mn–Mn pairs at 2.96 Å and in all of the Mn–Np pairs at 3.57 Å.", "This is the lowest state found from 26 collinear starts. The list's distances and energies, per Mn or Np atom, are from rougher runs with fewer k-points, on the structure relaxed from parallel spins. With the two compared states relaxed and with the full k-points, this state lies 141 meV per Mn or Np atom below parallel spins. The list leaves out further states, from −123 up.", "The ground state's band edges weren't searched for again with spin–orbit coupling, so its gap with that may be too wide."]}}